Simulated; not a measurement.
{"formula": "CaSnS2", "space_group": "Pmn2_1", "property": "relaxed structure and formation energy", "method": {"name": "r²SCAN", "program": "dft", "known_error": "On layered and molecular crystals in our tests, it missed measured formation enthalpies by 0.09 eV per atom on average, and without dispersion forces made volumes 4% too large. Its competing phases and elements may have used any of our builds. Put on one zero, their energies agreed within 0.13 meV per atom in nine of ten, but about one magnetic run in fifty ended in another state."}, "notes": ["A learned potential took the relaxation's first steps, and DFT finished it. No distortion of lower symmetry was looked for, except any that an order of spins or orbitals brings, so the crystal may be unstable against one.", "The values with spin–orbit coupling rest on a further run, with no atom moved. All the others leave it out.", "The hull is built from a list of measured and predicted phases of these elements, in the same method. Most of those were relaxed by a learned potential and then loosely by DFT, which in a few left the potential's cell as it was.", "A label such as S1 counts that element's sites, in the structure's order.", "The formation energy is relative to fcc Ca, grey Sn and orthorhombic S₈."], "structure": {"cell": {"a": 4.065, "b": 11.658, "c": 4.105}, "sites": [["Ca", "2a", 0, 0.1232, 0], ["Sn", "2a", 0, 0.6338, 0.0222], ["S", "2a", 0, 0.3614, 0.9684], ["S", "2a", 0, 0.8775, 1.0016]], "relaxed_in": "r²SCAN", "before_relaxation": {"source": "a calculated one from the Open Quantum Materials Database", "space_group": "Pmn2_1", "cell": {"a": 4.082, "b": 11.64, "c": 4.093}, "sites": [["Ca", "2a", 0, 0.124, 0], ["Sn", "2a", 0, 0.6306, 0.0031], ["S", "2a", 0, 0.3651, 0.9878], ["S", "2a", 0, 0.8775, 0.9998]]}}, "values": {"formation_energy_eV_per_atom": -1.411, "energy_above_hull_meV_per_atom": 63, "cohesive_energy_eV_per_atom": 4.22, "band_gap_eV": 0.78, "gap_is_direct": true, "least_direct_gap_eV": 0.78, "density_g_per_cm3": 3.81, "volume_Å3_per_atom": 24.32, "magnetic_order": "none", "formation_energy_with_spin_orbit_eV_per_atom": -1.405, "band_gap_with_spin_orbit_eV": 0.7, "least_direct_gap_with_spin_orbit_eV": 0.73, "dimensions_of_bonding": 2, "is_polar": true, "nearest_neighbours_Å": {"Sn–S": 2.74, "Ca–S": 2.78}, "neighbours": {"Ca": "6 S at 2.78 to 2.89 Å [CaS₆ octahedron]", "Sn": "6 S at 2.74 to 3.18 Å [SnS₆ octahedron, uneven bonds, angles 84 to 96°]", "S1": "5 Sn (2 at 2.74, 2 at 3.05 and 1 at 3.18 Å) and 1 Ca at 2.78 Å", "S2": "1 Sn at 2.84 Å and 5 Ca (1 at 2.86, 2 at 2.88 and 2 at 2.89 Å)"}, "lowest_mixture_of_other_formulas": [{"formula": "CaS", "space_group": "Fm-3m", "share_of_atoms": 0.5, "formation_energy_eV_per_atom": -2.461, "structure_is_from": "the Materials Project"}, {"formula": "SnS", "space_group": "Pnma", "share_of_atoms": 0.5, "formation_energy_eV_per_atom": -0.488, "structure_is_from": "the Materials Project"}], "energy_above_that_mixture_meV_per_atom": 63}, "notes_on_the_results": {"notes": ["Through its 6 S, Ca shares edges with 8 Ca and 4 Sn, and corners with 4 Ca (Ca–S–Ca 180°) and 2 Sn. Through its 6 S, Sn shares edges with 4 Ca and 8 Sn, and corners with 2 Ca and 4 Sn (Sn–S–Sn 173°).", "The strongest bonds, judged by their lengths, form layers, and the shortest contact between those is Sn–S at 3.18 Å.", "Another structure of this formula, one built by analogy with a form of BaSnS₂, in space group P2_1/c, lies 21 meV per atom below the crystal. That structure has a formation energy of −1.433 eV per atom and 24.2 Å³ per atom, and is listed with 16 atoms in its primitive cell. On its own mesh of k-points, that structure's gap is 1.2 eV in r²SCAN.", "No moments survive from a start with parallel spins.", "The band gap is direct, at a point near k = (0, 0, 0.48). Here k is in the reciprocal axes of the conventional cell.", "At its size, the gap in r²SCAN is typically 20 to 40% too narrow, by our tests, and can be under half the real one."]}, "run_times": {"relaxation_and_ground_state": ["The learned potential PET-MAD, first guess at the structure, which DFT may not use (8 atoms): 10 s on 4 vCPUs (AMD EPYC).", "r²SCAN single point, 2 runs (8 atoms): 7 s (32 k-points) and 13 s (50 k-points, spin-polarised) on 4 vCPUs (Intel Xeon).", "r²SCAN relaxation (8 atoms, 50 k-points, 8 steps): 20 s on 4 vCPUs (Intel Xeon).", "r²SCAN relaxation (8 atoms, 196 k-points, 6 steps): 8 s on 16 vCPUs (AMD EPYC).", "r²SCAN single point with band energies, 5 runs (8 atoms, 50 k-points): from 8 s (bands at 6 k-points) to 17 s (bands at 92 k-points) on 4 vCPUs (Intel Xeon), summing to 62 s.", "r²SCAN+SOC single point with band energies (8 atoms, 32 k-points, bands at 13 k-points): 22 s on 4 vCPUs (Intel Xeon).", "r²SCAN+SOC single point with band energies (8 atoms, 32 k-points, with a search for the band edges over many further k-points): 30 s on 4 vCPUs (Intel Xeon).", "Together these used 13 vCPU-minutes."]}}